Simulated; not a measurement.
{"formula": "YCr2B6", "space_group": "Immm", "property": "magnetic moments under pressure", "method": {"name": "r²SCAN, from cells of slightly less and more volume with the shape and atoms relaxed, at 0 K", "program": "dft", "known_error": "In our tests of r²SCAN on three strongly magnetic metals, the net moment's fall with pressure was within 12% of the measured one in two of them, but three times too small in YFe₂, and in 29 crystals whose d ln m/d ln V was 1 or more, another meta-GGA found no magnetic order in half, and typically differed by a factor of two in the rest."}, "notes": ["The remaining notes are on the crystal's structure and ground state.", "r²SCAN puts the magnetic metals Cr, Fe and Co too low in energy beside many of their compounds, so one that has been made can seem unstable, most of all where that element is among its competing phases.", "r²SCAN can give a metal moments that are too large, or that the real one lacks, and can choose the wrong order."], "values": {"log_moment_slope_with_log_volume": 6.76, "hydrostatic_bulk_modulus_GPa": 202}, "structure": {"cell": {"a": 3.081, "b": 6.504, "c": 8.257}, "sites": [["Y", "2a", 0, 0, 0], ["Cr", "4j", 0.5, 0, 0.3458], ["B", "4h", 0, 0.1425, 0.5], ["B", "8l", 0, 0.2376, 0.3037]], "relaxed_in": "r²SCAN", "starting_structure": "a calculated one from the Open Quantum Materials Database"}, "ground_state": {"method": "r²SCAN", "program": "dft", "energy_above_hull_meV_per_atom": 33, "magnetic_order": "antiferromagnetic"}, "notes_on_the_results": {"notes": ["With 2% less and more volume (steps of 0.02 in ln V), and the shape and atoms relaxed, in the same magnetic order, the pressure changes by +4.19 and −3.88 GPa, which is a bulk modulus of 202 GPa. Each 1% of volume changes a by 0.36%, b by 0.40% and c by 0.24%.", "The integral of the spin density's size, which is 0.29 μB per atom, changes by −14.42% when squeezed and by +12.61% when stretched, so d ln m/d ln V is 6.76."]}, "run_times": {"this_property": ["r²SCAN relaxation in a fixed cell, 7 runs (18 atoms, 567 k-points, spin-polarised): from 39 s (2 steps) to 70 s (4 steps) on 16 vCPUs (AMD EPYC), summing to 6.5 min."]}}